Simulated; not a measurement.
{"formula": "BaNb2O6", "space_group": "Pbam", "property": "barrier to an ion's migration", "of": {"ion": "Ba", "charge": 2, "mechanism": "interstitial", "path": "the easiest"}, "method": {"name": "HSE06 in a supercell, on paths from nudged elastic bands in the learned potential PET-MAD", "program": "The DFT code, with UPET 0.3.1 and ASE 3.30 for the paths", "known_error": "In our tests on 21 barriers of charged defects in insulators, nearly all of them vacancies, HSE06 missed the measured one by 0.16 eV on average and was too low in 17, where r²SCAN missed by 0.13 eV."}, "notes": ["The barrier is the least energy, above the lowest form of one isolated interstitial, at which the hops that were found join into an endless path. The energy to make the interstitial, its binding to other defects, and zero-point motion are left out.", "The supercell has 72 atoms and repeats every 9.9 Å, with the crystal's lattice held. The interstitial is made by adding Ba²⁺, against a uniform background charge, so no polaron goes with it. The lattice is r²SCAN's, and HSE06's own could give another barrier. The potential has no notion of charge, so its own energies may be those of another charge.", "The potential's own values and the hops' lengths come from structures that the learned potential PET-MAD relaxed and DFT didn't. The potential was trained on r²SCAN, and has no notion of charge.", "HSE06 samples the supercell's whole zone with one special k-point.", "The ions may move in turn, so at the saddle the one that moves farthest needn't be in the bottleneck.", "Within one search, any second potential only recalculates the energies, with no atom moved, and its figures aren't given here.", "Fixed settings of the search for hops, unless a run says otherwise: BFGS relaxes the defect's forms to 0.015 eV/Å or for 150 steps, whichever comes first. A band starts with 5 to 9 images between its ends, and has springs of 1 eV/Å² and the improved tangent. FIRE moves it to 0.3 eV/Å or for 25 steps, and then, with its top image climbing and looser limits for the others, to 0.04 eV/Å or for 80 steps. A band that passes a resting place is split there. A top image that hasn't settled is then moved on its own, by BFGS. A hop is given up if its ends relax to other places, if over 0.12 eV/Å is left on its top image, or if an atom jumps over 2.2 Å between images. In a larger cell BFGS relaxes each form and saddle to 0.01 eV/Å or for 110 steps, with a saddle kept from moving along its band. Any band still running 120 minutes into the search is stopped, and so is any relaxation at 180 minutes.", "Fixed settings of DFT's correction of a hop: it takes up to 10 quasi-Newton steps, which start from the potential's force constants and move no atom over 0.2 Å. They end once the next is predicted to change the energy by under 0.02 eV, or 0.06 after the last that is allowed, and that change is added. A saddle whose first forces reach 0.15 eV/Å (rms) is also tested by a step off it, if any step is left. HSE06 takes its own such steps after the semilocal functional's, from that one's geometry and force constants wherever it has settled the cell.", "The remaining notes are on the crystal's structure and ground state.", "A measured crystal that otherwise matches it is reported with a distortion to a lower symmetry, which the calculated one lacks.", "In a wide-gap oxide of Ti, V, Nb, Ta, Mo or W, the gap in r²SCAN is typically 0 to 15% below the measured edge of absorption, by our tests."], "caution": "Some of these results are doubtful; see the notes after them.", "structure": {"cell": {"a": 6.13, "b": 10.47, "c": 3.897}, "sites": [["Ba", "2a", 0, 0, 0], ["Nb", "4h", 0.0447, 0.3483, 0.5], ["O", "4g", 0.0925, 0.3483, 0], ["O", "4h", 0.1136, 0.8048, 0.5], ["O", "4h", 0.1955, 0.5397, 0.5]], "relaxed_in": "r²SCAN", "starting_structure": "a measured one from the Crystallography Open Database"}, "values": {"barrier_eV": 2.57, "path_crosses_the_crystal": "along c", "hops_calculated_in_DFT": [{"between": "two like forms of the interstitial", "atoms_move_by_Å": [3.9, 1.55, 1.55], "saddle_above_the_lowest_form_eV": 2.57}, {"between": "two like forms of the interstitial", "atoms_move_by_Å": [4.1, 1.55, 1.55], "saddle_above_the_lowest_form_eV": 3.56}], "neighbours_of_the_ion_that_moves_farthest": {"at_the_limiting_saddle": "5 O at 2.44 to 2.78 Å and 4 Nb at 3.25 to 3.72 Å", "nearest_other_atom_there": "Ba at 3.17 Å"}, "by_the_learned_potential_alone": {"barrier_without_size_correction_eV": null, "energies_along_the_limiting_hop_without_size_correction_eV": [0.0, 0.7, 0.71, 1.67, 2.84, 1.23, 0.54, 0.68, 0.45, 0.09, 0.0], "limiting_hop_bows_by_Å": 0.4}}, "ground_state": {"method": "r²SCAN", "program": "dft", "energy_above_hull_meV_per_atom": 0, "magnetic_order": "none"}, "notes_on_the_results": {"notes": ["As the potential relaxes it in this supercell, without DFT, the interstitial is a pair of Ba atoms 3.11 Å apart, in place of one on a site of Ba.", "The barrier isn't corrected for the strain between the defect and its periodic copies, which is often worth 0.1 eV. The potential's correction, from a cell of 288 atoms (16.1 Å), wasn't applied, since its energies, on structures that it relaxed and DFT didn't, shift there against each other by up to 1.12 eV, which is more than strain would explain, so the cell's size may matter more than usual.", "In the potential, and before any correction for the cell's size, the limiting hop has a resting place on the way, 2.30 eV below the saddle.", "For comparison, r²SCAN by the DFT code puts the limiting saddle 2.59 eV above the same form of the interstitial, in the same supercell, where HSE06 has 2.57.", "On the interstitial as r²SCAN had relaxed it, HSE06 found forces of 0.24 eV/Å (rms), and took 1 step, which moved atoms by up to 0.08 Å. On the saddle as r²SCAN had relaxed it, HSE06 found forces of 0.25 eV/Å (rms), and took 3 steps, which moved atoms by up to 0.07 Å.", "HSE06's barrier was sought only for the easiest path. In the semilocal functional, the easiest path takes 2.59 eV, and joining hops into one network in all three directions takes 3.71 eV, by a calculation that rests partly on structures which only the potential relaxed.", "The potential's own barrier has no value, since the top of a hop that may decide the barrier changes from 2.84 to 3.95 eV between supercells of 72 and 288 atoms. Taken as they stand, its energies give 2.84 eV in this supercell.", "The search follows a limited number of forms and hops, and can miss a lower path. Of 7 candidate hops, 6 were followed to a saddle, and 3 of those proved to be several hops in a row.", "The remaining notes are on the crystal's structure and ground state.", "The crystal's relaxation began in space group P2_1/c with 18 atoms in the primitive cell, and ended within 0.03 Å of the higher symmetry of space group Pbam."]}, "run_times": {"this_property": ["HSE06 single point, 11 runs: from 13 s (18 atoms, 18 k-points) to 47 s (73 atoms, 1 k-point, charged cell) on 16 vCPUs (AMD EPYC), summing to 7.1 min.", "r²SCAN single point, 9 runs: from 7 s (18 atoms, 18 k-points) to 19 s (73 atoms, 1 k-point, charged cell) on 4 vCPUs (AMD EPYC), summing to 2.5 min.", "The learned potential PET-MAD, relaxations and nudged elastic bands for an interstitial's hops (73 atoms, at least 6 paths, minima and saddles relaxed again with 289 atoms): 39 min on 16 vCPUs (AMD EPYC).", "The learned potential PET-MAD, finite-difference Hessian to precondition DFT's steps, 3 runs (73 atoms): 54 to 58 s each on 4 vCPUs (AMD EPYC), summing to 2.8 min.", "Together these used 13 vCPU-hours."]}}